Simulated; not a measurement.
{"series": "Al(CH3CH(CH2)CH3)2(CH3)* (CH3CH(CH2)CH3 is isobutyl, C4H9), on the clean faces of conductors", "what_changes": "the face", "about": "These values are gathered from the members' own records, and the series may have further members that aren't given here. A pair of members is compared in the methods that have both. The methods disagree on it if two put it in opposite orders, each by more than any stated margin, and it's otherwise too close to tell if one is within that margin. Signs are counted likewise. A percentage is null where the mean size is within the margin. Agreement between methods doesn't show that they're right.", "quantities": [{"quantity": "the energy of Al(CH3CH(CH2)CH3)2(CH3)(g) → Al(CH3CH(CH2)CH3)2(CH3)*, in eV", "methods_and_checks": ["Plane-wave PAW DFT. rev-vdW-DF2 made the structures and vibrations, from starts that learned potentials proposed, and r²SCAN+rVV10, optB88-vdW and RPBE are single points on those structures. optB88-vdW is close kin to rev-vdW-DF2, so their agreement shows little, and RPBE has no dispersion, so it binds large fragments too weakly. A star marks what is adsorbed. Each fragment is alone in its cell on a clean face, where a film that grows is crowded and rough. Energies are electronic, with no zero-point energy unless they say so. Against 9 binding energies of H, O and small molecules on Ru, Rh and Ir, derived from measurements, the mean absolute error was 0.33 eV (29% of the mean size) in rev-vdW-DF2, 0.49 (43%) in r²SCAN+rVV10, 0.33 (29%) in optB88-vdW and 0.29 (25%) in RPBE. In rev-vdW-DF2, all of them were too strong. RPBE's error is mostly that of NH₃ and two alkanes, which it binds too weakly or not at all. In rev-vdW-DF2, 7 differences between them of over 0.2 eV (0.61 on average) were 25% off, and 100% had the right sign. So rev-vdW-DF2 missed our pass mark (0.2 eV and 25%, with differences under 50% off and 85% right in sign). Trends between faces are barely tested. No measured case had a halogen, a precursor or a large ligand, or was on Mo or a compound. In all 26 whole reactions that were checked against tabulated enthalpies (of metal halides, carbonyls and RuO₄), all four methods put the way from the gaseous precursor to the film too far uphill, by a mean 1.6 to 1.9 eV a molecule (47% to 57% of the mean size). Their spread doesn't show this error, and how it's shared among the steps is unknown."], "members": [{"member": "Al₃Ta(110)", "rev-vdW-DF2": -1.51, "r²SCAN+rVV10": -1.67, "optB88-vdW": -1.52, "RPBE": 0.05}, {"member": "Al₃Ti(110)", "note": "In DFT 4 of its 5 starts didn't stay whole, and the lowest of those became Al(CH3CH(CH2)CH3)* + CH3CH(CH2)CH3* + CH3*, so this minimum may be a high and short-lived one, whose energy is no guide to how strongly the face binds it.", "rev-vdW-DF2": -1.05, "r²SCAN+rVV10": -1.11, "optB88-vdW": -1.1, "RPBE": 0.36}, {"member": "D0₂₃-ZrAl₃(110)", "note": "In DFT 2 of its 4 starts didn't stay whole, and the lowest of those became Al(CH3CH(CH2)CH3)* + CH3CH(CH2)CH3* + CH3*, so this minimum may be a high and short-lived one, whose energy is no guide to how strongly the face binds it.", "rev-vdW-DF2": -1.45, "r²SCAN+rVV10": -1.62, "optB88-vdW": -1.46, "RPBE": 0.01}, {"member": "γ-TiAl(110)", "rev-vdW-DF2": -1.21, "r²SCAN+rVV10": -1.39, "optB88-vdW": -1.23, "RPBE": 0.26}], "agreement": {"margin": 0.05, "all methods but RPBE": {"on_each_member's_sign": {"agree": 4, "disagree": 0}, "on_each_pair's_order": {"agree": 5, "disagree": 0, "too_close_to_tell": 1}}, "all methods": {"on_each_member's_sign": {"agree": 0, "disagree": 2, "too_close_to_tell": 2}, "on_each_pair's_order": {"agree": 5, "disagree": 0, "too_close_to_tell": 1}}, "r²SCAN+rVV10 against rev-vdW-DF2": {"on_each_member's_sign": {"agree": 4, "disagree": 0}, "on_each_pair's_order": {"agree": 5, "disagree": 0, "too_close_to_tell": 1}, "mean_difference": -0.143, "mean_absolute_difference_as_percent_of_the_mean_size": 10.9, "mean_absolute_difference_in_changes_between_members_as_percent_of_their_mean_size": 22.8}, "optB88-vdW against rev-vdW-DF2": {"on_each_member's_sign": {"agree": 4, "disagree": 0}, "on_each_pair's_order": {"agree": 6, "disagree": 0}, "mean_difference": -0.0225, "mean_absolute_difference_as_percent_of_the_mean_size": 1.7, "mean_absolute_difference_in_changes_between_members_as_percent_of_their_mean_size": 8.0}, "RPBE against rev-vdW-DF2": {"on_each_member's_sign": {"agree": 0, "disagree": 2, "too_close_to_tell": 2}, "on_each_pair's_order": {"agree": 5, "disagree": 0, "too_close_to_tell": 1}, "mean_difference": 1.48, "mean_absolute_difference_as_percent_of_the_mean_size": 113.0, "mean_absolute_difference_in_changes_between_members_as_percent_of_their_mean_size": 28.4}}}]}